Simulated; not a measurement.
{"formula": "CsRbPdS2", "space_group": "Imm2", "property": "electric field gradients and quadrupole couplings", "method": {"name": "r²SCAN+rVV10", "program": "dft", "known_error": "In our tests on 74 crystals, 83 quadrupole couplings of various elements lay typically 10% from the measured ones, and within 25% four times in five, though small ones can be far off."}, "notes": ["The gradients are for atoms at rest. Vzz is the tensor's principal value of largest size. A coupling is the size of eQVzz/h, for the isotope's tabulated quadrupole moment Q (Stone, IAEA, INDC(NDS)-0833, 2021).", "The remaining notes are on the crystal's structure and ground state.", "The gap in r²SCAN+rVV10 is typically 20 to 30% too narrow, by our tests."], "caution": "Some of these results are doubtful; see the notes after them.", "values": {"sites": {"Cs": {"Vzz_1e21_V_per_m2": 8.82, "asymmetry": 0.54, "isotope": "133Cs", "quadrupole_coupling_size_MHz": 0.731, "highest_NQR_line_MHz": 0.152}, "Rb": {"Vzz_1e21_V_per_m2": 4.76, "asymmetry": 0.65, "Vzz_axis": "along a (towards a neighbouring Rb)", "isotope": "87Rb", "quadrupole_coupling_size_MHz": 15.4, "highest_NQR_line_MHz": 8.2}, "Pd": {"Vzz_1e21_V_per_m2": null}, "S": {"Vzz_1e21_V_per_m2": -9.98, "asymmetry": 0.35, "isotope": "33S", "quadrupole_coupling_size_MHz": 16.8, "highest_NQR_line_MHz": 8.54}}}, "structure": {"cell": {"a": 3.671, "b": 7.409, "c": 10.054}, "sites": [["Cs", "2a", 0, 0, 0], ["Rb", "2a", 0, 0, 0.3803], ["Pd", "2b", 0, 0.5, 0.1885], ["S", "4d", 0, 0.2065, 0.6886]], "relaxed_in": "r²SCAN+rVV10", "starting_structure": "a calculated one from the Open Quantum Materials Database"}, "ground_state": {"method": "r²SCAN+rVV10", "program": "dft", "energy_above_hull_meV_per_atom": 10, "magnetic_order": "none"}, "notes_on_the_results": {"notes": ["In 10²¹ V/m², Vzz comes out as −3.57 (asymmetry 0.98) at Pd. That isn't given as a value, since it's what is left of large parts that cancel, on which our codes have disagreed.", "Where the asymmetry is near 1, Vzz's sign and axis say little."]}, "run_times": {"this_property": ["r²SCAN+rVV10 single point with electric field gradients (5 atoms, 288 k-points): 22 s on 4 vCPUs (Intel Xeon)."]}}